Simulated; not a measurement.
{"material": "YIr on Ge(110)", "family": "metallic compounds on silicon and germanium", "design": {"semiconductor": "Ge", "face": "(110)", "contact": "YIr"}, "name": "YIr on Ge(110)", "semiconductor": "Ge", "semiconductor_face": "(110)", "contact": "YIr", "contact_structure": "relaxed from COD 1523282", "contact_space_group": "Pm-3m", "spin": "none, so any magnetic order is left out", "terminating_element": null, "segregated_element": null, "method": "Periodic cells of alternating semiconductor and contact, each with two interfaces and its own orientation of the contact, which takes the strain. The learned potential PET-MAD chose each cell's endings and arrangement. Our DFT code then relaxed all but the semiconductor's middle in r²SCAN (PAW, 480 eV). A barrier joins r²SCAN's Fermi level to the bulk's HSE06 band edges through the electrostatic potential in that middle, with spin–orbit coupling in the valence edge. It and the interface energy are means of the cell's two interfaces. The interface energy is against the bulk semiconductor and the strained contact, whose strain energy is the learned potential's, at the chemical potentials given, which are in the middle of any range that is left free, and against the pure element for any added atoms. That with no reservoir has each cell at the potentials that favour it least, of those that the two crystals allow. A relaxation has settled once its forces are under 0.12 eV/Å and the next step promises under 0.03 eV, or once they are under 0.35 eV/Å and two steps have gained under 0.03 eV.", "check_against_measurements": {"summary": "This method failed its comparison with measurements on such contacts. Against published barriers of 12 compound contacts on Si and Ge, half of them sputtered nitrides and most with one reading, it was 0.30 eV off (root mean square). The difference between two contacts was 0.36 eV off, which is worse than the 0.26 eV of predicting none, and had the right sign in only 7 of 18 pairs that differ by 0.2 eV or more. Three of the nitrides, including the worst miss, had an amorphous layer at the interface, which the calculation lacks, but it fails without them too. SiGe and interface energies are unchecked. So these values are this method's, and aren't known to be a real contact's.", "properties": {}}, "known_limit": "In the comparison with measurements, six of the seven contacts on Ge whose electron barriers were calculated under 0.35 eV measure 0.49 to 0.60 eV. So a low calculated electron barrier on Ge, or a high one for holes, is probably not a real contact's.", "notes": ["every interface is clean and at 0 K; the search lets the outer 3 to 4 Å of each crystal mix, which for a reactive metal can take up most or all of the contact, as that may be only 11 Å thick", "the search is short and can miss the lowest arrangement, and the barriers have no image lowering or band bending", "the k-mesh is shifted to leave out the zone's centre, so states at a band's very edge aren't sampled; a negative barrier means that the Fermi level lies in the band, and its size is rough", "VASP supplied the band edges' small steps from the k-mesh to the true extrema, and the spin–orbit shift"], "caution": "Some of these results are doubtful; see the notes after them.", "electron_barrier_eV": 0.61, "hole_barrier_eV": 0.05, "hse06_band_gap_eV": 0.65, "interface_energy_J_per_m2": -0.75, "interface_energy_with_no_reservoir_J_per_m2": 0.17, "values_are": "means over the cells", "cells_without_a_result": 0, "barrier_standard_error_eV": 0.14, "barrier_standard_error_is": "from the 0.14 eV by which such a contact's cells usually scatter", "chemical_potentials_against_the_elements_eV": {"Ge": 0.0, "Y": -0.88, "Ir": -0.88}, "cells": [{"contact_face": "(110)", "contact_strains_percent": [-4.1, -4.1], "area_angstrom2": 45.6, "formula": "Ge50Ir15Y21", "electron_barrier_eV": 0.61, "hole_barrier_eV": 0.05, "interface_energy_J_per_m2": -0.75, "rough_electron_barriers_at_the_semiconductors_upper_and_lower_faces_from_the_field_in_its_middle_eV": [0.7, 0.51], "k_mesh": [6, 4, 1], "largest_force_eV_per_angstrom": 0.047, "relaxation_settled": true, "thickest_mixed_layer_angstrom": 4.5, "contact_atoms": 36, "contact_atoms_over_3.6_angstrom_from_the_semiconductors": 15, "structure_from_the_learned_potential": {"lattice_angstrom": [[0.0, 5.676, 0.0], [-8.027, 0.0, 0.0], [3.737, 0.641, 41.219]], "species": ["Ir", "Ir", "Ir", "Y", "Y", "Y", "Ge", "Y", "Ir", "Y", "Ir", "Ge", "Ge", "Ge", "Y", "Y", "Y", "Ge", "Ge", "Ge", "Ge", "Ge", "Ge", "Ge", "Ge", "Ge", "Ge", "Ge", "Ge", "Ge", "Ge", "Ge", "Ge", "Ge", "Ge", "Ge", "Ge", "Ge", "Ge", "Ge", "Ge", "Ge", "Ge", "Ge", "Ge", "Ge", "Ge", "Ge", "Ge", "Ge", "Ge", "Ge", "Ge", "Ge", "Ge", "Ge", "Ge", "Ge", "Ge", "Y", "Y", "Ge", "Ge", "Y", "Ir", "Y", "Ge", "Ge", "Ir", "Y", "Ir", "Ir", "Y", "Y", "Y", "Ir", "Y", "Ir", "Y", "Ir", "Y", "Ir", "Y", "Ir", "Y", "Ir"], "cartesian_positions_angstrom": [[-0.195, 1.56, -18.107], [-2.881, 5.371, -18.063], [-5.523, 3.461, -17.926], [-5.54, 0.633, -17.848], [-0.138, 4.387, -17.716], [-2.838, 2.535, -17.627], [-2.379, 5.13, -15.735], [0.078, 1.567, -15.372], [-4.092, 1.123, -15.39], [-5.381, 4.146, -15.031], [-0.397, 4.305, -14.613], [-2.573, 2.969, -13.971], [-5.384, 1.535, -13.364], [-7.343, -0.023, -12.913], [-2.485, 0.187, -12.88], [-7.964, 2.862, -12.089], [-4.075, 3.005, -11.272], [-4.061, 0.045, -10.241], [-0.01, 5.483, -10.253], [-1.91, 1.456, -10.108], [-6.162, 1.466, -10.064], [-4.01, 4.327, -8.098], [-2.002, 2.834, -8.045], [0.01, 4.267, -8.053], [-6.016, 2.834, -8.018], [-6.02, 1.419, -6.02], [-2.007, 1.419, -6.02], [-4.013, 0.0, -6.02], [0.0, 0.0, -6.02], [-4.013, 4.257, -4.013], [0.0, 4.257, -4.013], [-2.007, 2.838, -4.013], [-6.02, 2.838, -4.013], [-2.007, 1.419, -2.007], [-6.02, 1.419, -2.007], [0.0, 0.0, -2.007], [-4.013, 0.0, -2.007], [0.0, 4.257, 0.0], [-4.013, 4.257, 0.0], [-6.02, 2.838, 0.0], [-2.007, 2.838, 0.0], [-6.02, 1.419, 2.007], [-2.007, 1.419, 2.007], [-4.013, 0.0, 2.007], [0.0, 0.0, 2.007], [-4.013, 4.257, 4.013], [0.0, 4.257, 4.013], [-2.007, 2.838, 4.013], [-6.02, 2.838, 4.013], [-2.007, 1.419, 6.02], [-6.02, 1.419, 6.02], [0.0, 0.0, 6.02], [-4.013, 0.0, 6.02], [-4.125, 4.39, 8.078], [-2.068, 2.918, 7.977], [0.049, 4.246, 8.036], [-5.924, 2.691, 8.109], [-1.94, 1.654, 10.119], [0.063, 0.1, 10.244], [-3.106, 4.483, 10.717], [-7.132, 2.893, 10.696], [-4.27, 1.6, 11.14], [-0.759, 4.718, 12.508], [-6.036, 0.051, 12.781], [-4.785, 3.104, 13.036], [-1.887, 1.843, 13.16], [-3.171, 4.893, 13.586], [-7.173, 2.924, 13.727], [-5.862, 4.285, 15.576], [-0.518, 5.091, 15.61], [-3.176, 0.377, 15.802], [-0.515, 2.236, 15.776], [-3.206, 3.184, 15.923], [-5.785, 1.362, 15.848], [-7.15, 3.183, 18.287], [-7.145, 0.321, 18.196], [-4.484, 5.043, 18.355], [-4.463, 2.196, 18.318], [-1.776, 1.232, 18.346], [-1.784, 4.082, 18.27], [-5.815, 1.26, 20.789], [-5.818, 4.1, 20.878], [-3.114, 3.163, 20.823], [-3.13, 0.308, 20.853], [-0.456, 5.003, 20.809], [-0.435, 2.178, 20.871]]}, "structure_relaxed_in_r2scan": {"lattice_angstrom": [[0.0, 5.676, 0.0], [-8.027, 0.0, 0.0], [3.748, 0.507, 41.291]], "species": ["Ir", "Ir", "Ir", "Y", "Y", "Y", "Ge", "Y", "Ir", "Y", "Ir", "Ge", "Ge", "Ge", "Y", "Y", "Y", "Ge", "Ge", "Ge", "Ge", "Ge", "Ge", "Ge", "Ge", "Ge", "Ge", "Ge", "Ge", "Ge", "Ge", "Ge", "Ge", "Ge", "Ge", "Ge", "Ge", "Ge", "Ge", "Ge", "Ge", "Ge", "Ge", "Ge", "Ge", "Ge", "Ge", "Ge", "Ge", "Ge", "Ge", "Ge", "Ge", "Ge", "Ge", "Ge", "Ge", "Ge", "Ge", "Y", "Y", "Ge", "Ge", "Y", "Ir", "Y", "Ge", "Ge", "Ir", "Y", "Ir", "Ir", "Y", "Y", "Y", "Ir", "Y", "Ir", "Y", "Ir", "Y", "Ir", "Y", "Ir", "Y", "Ir"], "cartesian_positions_angstrom": [[-0.151, 1.654, -18.083], [-2.864, 5.434, -18.037], [-5.482, 3.629, -17.961], [-5.511, 0.784, -17.796], [-0.12, 4.474, -17.716], [-2.821, 2.595, -17.741], [-2.386, 5.003, -15.719], [-0.128, 1.575, -15.329], [-3.864, 1.172, -15.4], [-5.373, 4.145, -15.077], [-0.374, 4.313, -14.643], [-2.605, 2.976, -13.951], [-5.37, 1.546, -13.5], [-7.211, -0.1, -12.97], [-2.431, 0.153, -12.836], [-7.888, 2.838, -12.136], [-4.12, 2.971, -11.255], [-4.036, 0.012, -10.199], [-0.075, 5.407, -10.241], [-1.909, 1.451, -10.085], [-6.187, 1.383, -10.065], [-4.034, 4.298, -8.085], [-2.019, 2.832, -8.038], [-0.012, 4.248, -8.021], [-6.049, 2.798, -8.04], [-6.02, 1.419, -6.02], [-2.007, 1.419, -6.02], [-4.013, 0.0, -6.02], [0.0, 0.0, -6.02], [-4.013, 4.257, -4.013], [0.0, 4.257, -4.013], [-2.007, 2.838, -4.013], [-6.02, 2.838, -4.013], [-2.007, 1.419, -2.007], [-6.02, 1.419, -2.007], [0.0, 0.0, -2.007], [-4.013, 0.0, -2.007], [0.0, 4.257, 0.0], [-4.013, 4.257, 0.0], [-6.02, 2.838, 0.0], [-2.007, 2.838, 0.0], [-6.02, 1.419, 2.007], [-2.007, 1.419, 2.007], [-4.013, 0.0, 2.007], [0.0, 0.0, 2.007], [-4.013, 4.257, 4.013], [0.0, 4.257, 4.013], [-2.007, 2.838, 4.013], [-6.02, 2.838, 4.013], [-2.007, 1.419, 6.02], [-6.02, 1.419, 6.02], [0.0, 0.0, 6.02], [-4.013, 0.0, 6.02], [-4.152, 4.428, 8.079], [-2.098, 2.934, 7.951], [0.022, 4.234, 8.046], [-5.885, 2.688, 8.116], [-2.011, 1.686, 10.102], [-0.096, 0.068, 10.241], [-3.13, 4.45, 10.709], [-7.182, 2.854, 10.664], [-4.345, 1.592, 11.076], [-0.792, 4.68, 12.55], [-6.099, 0.071, 12.75], [-4.844, 3.079, 13.024], [-1.926, 1.801, 13.134], [-3.208, 4.841, 13.579], [-7.208, 2.869, 13.672], [-5.812, 4.306, 15.535], [-0.481, 5.068, 15.633], [-3.155, 0.35, 15.784], [-0.489, 2.203, 15.743], [-3.168, 3.16, 15.922], [-5.755, 1.374, 15.812], [-7.124, 3.168, 18.276], [-7.119, 0.315, 18.233], [-4.461, 5.037, 18.341], [-4.438, 2.184, 18.341], [-1.752, 1.218, 18.361], [-1.764, 4.07, 18.306], [-5.769, 1.236, 20.834], [-5.77, 4.078, 20.901], [-3.081, 3.15, 20.87], [-3.083, 0.303, 20.914], [-0.412, 4.995, 20.842], [-0.405, 2.155, 20.925]]}}], "notes_on_the_results": {"notes": ["at hole barriers under 0.02 eV the Fermi level is inside r²SCAN's own valence band, whose holes may hold the barrier up", "in its cell the two crystals have mixed, so the interface isn't abrupt: the barrier there is that of the mixed layer found, and not of the contact's own crystal and face, and the interface energy includes the heat of that reaction, as far as this thin cell and short search let it go", "the search could add or remove atoms at the chemical potentials given, as if from a reservoir, and the interface energy includes what that gained; had the two crystals been their only source, with pure elements left over, the same cells would give 0.17 J/m², or less if those elements reacted in turn"]}, "run_times": ["structure search with the learned potential PET-MAD, 4 runs (86 to 176 atoms): 241 to 519 s each on 16 vCPUs (AMD EPYC, Intel Xeon).", "r²SCAN relaxation in our DFT code (86 atoms): 115 s on 16 vCPUs (AMD EPYC).", "r²SCAN single point in our DFT code (86 atoms): 393 s on 16 vCPUs (AMD EPYC)."]}